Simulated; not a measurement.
{"material": "amorphous Sn₆₂Zn₂₄Hf₁₄ oxide", "family": "amorphous oxide semiconductors", "design": {"base": "Sn", "second": "Zn", "second_percent": 24, "third": "Hf", "third_percent": 14, "fourth": null, "fourth_percent": 0}, "nominal_atomic_percent": {"Hf": 5.07, "O": 63.77, "Sn": 22.46, "Zn": 8.7}, "method": "One cell of this glass, which learned potentials quenched from the melt and DFT then relaxed. One cell's values scatter about the glass's. Springs kept the hot anions from pairing. So fast a quench leaves more disorder than a real glass has, and the composition may really crystallise or unmix. VASP then calculated the cells in r²SCAN+rVV10 at one k-point, without spin. A cell counts as relaxed if no force is over 0.15 eV/Å. A learned potential proposes how the ions follow a strain or a field, and directions in which it slides are pinned. That can leave one cell's modulus a fifth too high. The moduli are Voigt's averages, an upper bound. Neighbours are counted within 1.32 times the cation's usual distance to its three nearest anions, and their means are over the cations. The mean bond length averages each kind of bond's median. The formation energy is from the elements' crystals and molecules, whose runs had their own cutoff and k-meshes, with no correction. The electrons' responses are plain r²SCAN's. The spectrum is of independent electrons on a finer mesh, with the empty bands raised by HSE06's shift. Tauc's line is fitted where α is 30,000 to 200,000 per cm, and no gap is given where it ends well below the cells' lowest transitions. The index is at 633 nm, from ε∞ in a finite field, with that spectrum's dispersion.", "check_against_measurements": {"summary": "Against measurements on dense films and bulk glasses of oxides and oxynitrides, this method's mean error, and its root-mean-square error in a change, were: density 1% low and 5% (45 cases); Young's modulus 18% low and 21% (29 cases); index 1% high and 3% (34 cases); dielectric constant κ 3% low and 37% (76 cases); Tauc gap 13% low and 23% (31 cases, and 1 with no value). Over amorphous materials of all sorts, they were 1% high and 2% for 50 bond lengths, and 1% high and 13% for 53 coordination numbers. No formation energy or thermal conductivity was compared.", "properties": {"density": {"bar": "met", "least_change_taken_as_resolved": "12%"}, "Young's modulus": {"bar": "missed, with an error in a change of 21% (23% among films), against a bar of 11% and 64% for predicting no change", "least_change_taken_as_resolved": "26%"}, "refractive index": {"bar": "missed, with an error in a change of 4.1% among films, against a bar of 3.5% and 19% for predicting no change", "least_change_taken_as_resolved": "7%"}, "dielectric constant κ": {"bar": "missed, with an error in a change of 37% (45% among films), against a bar of 15% and 90% for predicting no change", "least_change_taken_as_resolved": "57%"}, "mean bond length": {"bar": "missed, with an error in a change of 2.7% among films, against a bar of 2% and 22% for predicting no change", "least_change_taken_as_resolved": "4%"}, "mean coordination number": {"bar": "missed, with an error in a change of 13% (15% among films), against a bar of 10% and 69% for predicting no change", "least_change_taken_as_resolved": "17%"}}}, "atoms_in_the_cell": {"Hf": 5, "O": 63, "Sn": 22, "Zn": 9}, "density_g_per_cm3": 6.82, "youngs_modulus_gpa": 132.665, "mean_coordination": 5.639, "mean_bond_length_angstrom": 2.072, "formation_energy_ev_per_atom": -2.012, "bulk_modulus_gpa": 121.738, "shear_modulus_gpa": 50.314, "failures": [], "structure_from_the_learned_potential": {"cubic_cell_side_angstrom": 10.77, "positions_angstrom": {"Hf": [[4.843, 3.799, 4.982], [7.969, 3.437, 6.254], [8.561, 1.12, 0.835], [9.866, 8.326, 7.377], [1.6, 5.656, 1.95]], "O": [[0.094, 1.176, 3.737], [7.068, 10.526, 2.043], [5.097, 7.389, 6.489], [9.108, 1.555, 6.924], [4.215, 8.12, 3.397], [7.053, 0.47, 10.232], [9.11, 9.767, 8.461], [10.55, 2.023, 1.322], [8.227, 1.999, 2.619], [2.45, 10.697, 3.573], [10.761, 6.687, 8.301], [8.808, 4.52, 2.393], [0.85, 4.225, 3.081], [2.604, 1.532, 1.354], [5.636, 3.06, 2.93], [3.16, 4.362, 8.601], [10.698, 8.202, 10.262], [2.43, 6.688, 0.198], [2.135, 8.479, 5.533], [4.858, 3.473, 0.338], [10.579, 6.436, 1.4], [0.796, 9.029, 2.556], [4.379, 9.91, 6.406], [3.989, 2.519, 6.322], [6.282, 8.571, 9.268], [2.139, 0.683, 6.606], [7.289, 2.772, 8.323], [3.743, 5.341, 2.269], [2.212, 4.058, 0.759], [1.121, 3.498, 6.825], [6.917, 7.451, 3.732], [9.773, 10.372, 1.328], [6.609, 5.704, 1.368], [5.2, 5.748, 4.323], [7.707, 2.974, 0.155], [6.459, 2.54, 5.237], [7.948, 10.747, 4.561], [1.758, 6.72, 3.706], [7.723, 7.94, 6.728], [4.525, 10.502, 0.871], [9.492, 1.419, 9.705], [3.282, 9.636, 9.202], [10.518, 6.824, 5.809], [6.645, 0.143, 7.238], [10.597, 4.258, 9.852], [0.874, 9.299, 8.151], [7.951, 8.243, 0.631], [8.102, 5.171, 5.08], [2.86, 7.388, 8.054], [4.171, 1.626, 9.022], [9.204, 4.459, 7.498], [5.939, 4.811, 6.648], [9.389, 7.942, 3.337], [4.987, 0.326, 3.989], [8.295, 5.78, 9.746], [3.31, 2.825, 3.927], [10.286, 9.527, 5.674], [9.33, 2.81, 4.907], [5.324, 7.871, 0.823], [3.263, 5.367, 5.939], [1.56, 1.612, 9.333], [5.226, 5.857, 9.425], [1.476, 10.245, 0.204]], "Sn": [[0.246, 5.203, 7.023], [6.012, 9.101, 7.337], [2.632, 2.541, 7.833], [0.982, 0.286, 2.107], [2.646, 9.499, 7.221], [8.062, 0.716, 8.419], [3.144, 0.553, 10.376], [9.679, 0.707, 5.249], [8.729, 3.807, 9.422], [5.309, 6.692, 2.473], [6.658, 1.277, 3.622], [3.362, 1.004, 5.006], [10.036, 3.109, 3.041], [9.941, 8.375, 1.334], [1.913, 8.155, 9.776], [6.755, 6.501, 5.596], [6.267, 9.61, 0.361], [0.445, 8.154, 4.361], [3.72, 3.179, 1.945], [3.396, 7.042, 4.859], [6.726, 6.78, 10.403], [4.213, 5.821, 7.703]], "Zn": [[0.883, 2.91, 10.713], [10.252, 6.169, 10.199], [3.657, 5.011, 10.453], [0.147, 0.01, 9.429], [7.765, 9.165, 3.454], [4.006, 9.927, 2.68], [8.654, 6.116, 3.303], [5.77, 2.56, 9.689], [7.053, 3.879, 1.755]]}}, "structure_relaxed_by_dft": {"cubic_cell_side_angstrom": 10.749, "positions_angstrom": {"Hf": [[4.819, 3.782, 4.966], [7.965, 3.44, 6.248], [8.538, 1.121, 0.837], [9.83, 8.3, 7.366], [1.592, 5.652, 1.952]], "O": [[0.099, 1.151, 3.714], [7.085, 10.51, 2.028], [5.067, 7.399, 6.471], [9.078, 1.561, 6.913], [4.195, 8.1, 3.391], [7.053, 0.455, 10.205], [9.1, 9.772, 8.443], [10.527, 2.019, 1.317], [8.215, 2.007, 2.614], [2.458, 10.653, 3.573], [0.006, 6.671, 8.265], [8.805, 4.517, 2.396], [0.879, 4.206, 3.103], [2.589, 1.513, 1.341], [5.617, 3.074, 2.946], [3.123, 4.352, 8.579], [10.673, 8.161, 10.234], [2.437, 6.689, 0.217], [2.115, 8.451, 5.536], [4.825, 3.439, 0.344], [10.551, 6.424, 1.417], [0.79, 9.014, 2.546], [4.333, 9.925, 6.346], [3.989, 2.497, 6.315], [6.247, 8.547, 9.24], [2.089, 0.684, 6.582], [7.27, 2.778, 8.298], [3.721, 5.325, 2.302], [2.202, 4.053, 0.765], [1.108, 3.466, 6.781], [6.896, 7.445, 3.74], [9.79, 10.359, 1.258], [6.587, 5.689, 1.365], [5.19, 5.733, 4.33], [7.679, 2.97, 0.163], [6.451, 2.54, 5.24], [7.964, 10.748, 4.567], [1.737, 6.712, 3.702], [7.703, 7.94, 6.728], [4.53, 10.487, 0.858], [9.459, 1.467, 9.675], [3.318, 9.631, 9.149], [10.471, 6.815, 5.779], [6.592, 0.154, 7.227], [10.59, 4.253, 9.841], [0.862, 9.283, 8.153], [7.938, 8.226, 0.599], [8.089, 5.17, 5.078], [2.853, 7.374, 8.056], [4.17, 1.637, 8.987], [9.215, 4.44, 7.483], [5.912, 4.816, 6.652], [9.358, 7.95, 3.325], [5.014, 0.296, 3.963], [8.276, 5.751, 9.714], [3.309, 2.767, 3.928], [10.272, 9.508, 5.679], [9.336, 2.811, 4.904], [5.31, 7.86, 0.834], [3.237, 5.351, 5.931], [1.555, 1.595, 9.308], [5.216, 5.823, 9.413], [1.517, 10.18, 0.188]], "Sn": [[0.267, 5.193, 6.982], [5.965, 9.095, 7.317], [2.615, 2.528, 7.803], [1.0, 0.276, 2.094], [2.612, 9.49, 7.204], [8.031, 0.717, 8.395], [3.157, 0.556, 10.339], [9.707, 0.714, 5.26], [8.734, 3.774, 9.407], [5.296, 6.673, 2.48], [6.663, 1.285, 3.631], [3.4, 0.939, 5.021], [10.034, 3.103, 3.038], [9.91, 8.359, 1.322], [1.916, 8.166, 9.777], [6.734, 6.493, 5.596], [6.262, 9.584, 0.356], [0.434, 8.15, 4.35], [3.69, 3.169, 1.956], [3.376, 7.026, 4.851], [6.713, 6.759, 10.381], [4.194, 5.812, 7.694]], "Zn": [[0.889, 2.894, 10.689], [10.235, 6.154, 10.172], [3.638, 4.996, 10.431], [0.127, 0.028, 9.395], [7.744, 9.162, 3.48], [4.005, 9.894, 2.653], [8.652, 6.112, 3.311], [5.762, 2.592, 9.657], [7.048, 3.873, 1.772]]}}, "run_times": ["melt and quench on the learned potential PET-MAD-S 1.6 (with VASP's single points, to correct its pressure), 6 runs (97 to 102 atoms): 2,423 to 7,221 s each on 16 vCPUs (AMD EPYC, Intel Xeon).", "r²SCAN+rVV10 relaxation in VASP, 6 runs (97 to 102 atoms): 930 to 6,223 s each on 16 vCPUs (AMD EPYC, Intel Xeon).", "r²SCAN response to a field in VASP, 4 runs (97 to 102 atoms): 1,465 to 4,636 s each on 16 vCPUs (AMD EPYC, Intel Xeon).", "r²SCAN+rVV10 force constants in VASP, 4 runs (97 to 102 atoms): 1,616 to 9,602 s each on 16 vCPUs (AMD EPYC, Intel Xeon).", "r²SCAN+rVV10 elastic constants in VASP, 6 runs (97 to 102 atoms): 2,996 to 4,176 s each on 16 vCPUs (AMD EPYC).", "HSE06 levels in VASP, 4 runs (97 to 102 atoms): 258 to 360 s each on 16 vCPUs (AMD EPYC, Intel Xeon).", "r²SCAN optical spectrum in VASP, 4 runs (97 to 102 atoms): 1,646 to 2,402 s each on 16 vCPUs (AMD EPYC)."]}